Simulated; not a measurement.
{"material": "amorphous SiO₂/largely crystalline HfO₂ with an oxide layer of 75% Y and 25% Mo", "family": "dipole layers between amorphous silica and largely crystalline hafnia", "design": {"dopant": "Y", "codopant": "Mo", "share": 25}, "added_cations_1e14_per_cm2": {"Mo": 1.81, "Y": 5.44}, "method": "Learned potentials made this structure. NEP89 quenched the two films, and PET-MAD relaxed them, and then, with every mass set to 25 u, melted the middle of the stack at 5000 K, held it at 3200 K for 4.5 ps, cooled it to 1400 K in 9 ps and then to 100 K, and relaxed it. r²SCAN at 500 eV (PAW, Γ point, dipole correction) then relaxed it for up to 12 steps, towards 0.12 eV/Å. Atoms tagged 0 stayed where the potentials put them, and those tagged 2 moved as one body. The undoped stacks' and crystalline oxides' values were calculated beforehand in the DFT code, with the same PAW files. A threshold shift is the vacuum step of a blank, which is the same stack with a layer of HfO₂, less this stack's.", "check_against_measurements": "This method missed its check: for six elements, differences between mean shifts were 0.32 V off, where 0.25 was allowed and predicting no change gives 0.44. That supports a large change's direction, and not its size. The other quantities are unchecked. No measured shift was compared for Mo. Measured with Y alone, in other stacks: −0.14 V for 0.1 nm of its oxide, and −0.22 V for 0.7 nm (Zheng et al., IEEE Transactions on Electron Devices, 2022).", "limits": "There is no silicon channel, gate metal or fixed charge, and the layer was put at the interface by hand. The potentials have no explicit long-range electrostatics. PET-MAD's energies favour large dipoles more than r²SCAN's do, so it probably exaggerates differences between layers. The slab's free faces can set its gap. The melt's height is fixed by an assumed volume for each oxide, which the added thickness mostly repeats.", "note": "This is one small glass. Its step scatters from glass to glass by 0.6 to 1.2 V, depending on the layer, so only the mean of many is a prediction. A state's shares are as the DFT code divides it among the atoms, and another division would give other shares.", "zero_of_the_shifts": "The blank only adds HfO₂ to HfO₂, which should shift nothing, yet its vacuum step lies 0.26 ± 0.05 V from that of the stack with no layer, for an unknown cause. So the zero of these shifts is unsure by about that much, and those from the blank were mostly more negative than the measured ones.", "threshold_shift_of_all_cells_V": {"mean": -0.419, "standard_error": 0.08, "cells": 128, "mean_from_the_stack_with_no_layer": -0.154}, "r2SCAN": {"vacuum_step_hafnia_less_silica_eV": -1.056, "slab_gap_eV": 3.011, "highest_filled_state_shares": {"O": 0.95, "Si": 0.02, "Hf": 0.0, "Y": 0.02, "Mo": 0.0}, "lowest_empty_state_shares": {"O": 0.39, "Si": 0.0, "Hf": 0.04, "Y": 0.03, "Mo": 0.55}, "threshold_shift_V": -0.21, "largest_force_left_eV_per_angstrom": 0.093, "dopants": {"Mo": {"effective_coordination_number": 3.94, "oxygen_bond_angstrom": 1.79, "share_of_its_oxygens_on_Si": 0.0, "share_of_its_oxygens_on_Hf": 0.33}, "Y": {"effective_coordination_number": 5.12, "oxygen_bond_angstrom": 2.255, "share_of_its_oxygens_on_Si": 0.41, "share_of_its_oxygens_on_Hf": 0.44}}, "Si_O_Si_bridges": 41, "oxygens_on_one_Si": 14, "O_O_bonds": 0}, "structure_from_the_learned_potentials": {"cell_angstrom": [10.5, 10.5, 30.0], "elements": "O O Si O O O O O O Si Si O Si Si Si O O O Si O O O Si O O O Si Si O O Si O O O Si O Si O O Si O O O O O Si O Si O Si Si O O Si Si Si O O O O O Si O O O O Si Si O O O O Hf O O Hf Hf O O Hf O O O Hf O O O O O O O O O Hf O O O Hf Hf O O Hf O Hf O O Hf O Hf O Hf O O O Hf O Hf Hf O O O O O Hf Hf O Hf Hf Hf Hf O O O O O O Hf O O O O Hf O O O O O O O Y O O Y O Y Y O O O O O Y Y Mo O Mo O", "tags": "01111011100000101111101111100001011011100010001001100011011011101101010121122121111122211211222211222111122221212111122222112112111111221122222211111111111111111111111", "positions_angstrom": [[4.499, 5.243, 8.262], [2.006, 2.664, 9.916], [7.109, 3.391, 13.064], [1.387, 7.896, 11.968], [5.035, 9.754, 12.187], [5.368, 9.921, 8.092], [8.298, 2.634, 12.103], [10.336, 10.01, 12.694], [9.229, 4.917, 11.151], [0.792, 3.009, 8.913], [7.914, 2.068, 6.639], [8.447, 5.785, 8.772], [2.76, 0.124, 5.898], [0.438, 2.083, 6.128], [9.056, 6.203, 10.201], [2.792, 8.955, 5.485], [0.198, 3.178, 12.466], [9.813, 7.58, 13.751], [1.439, 4.247, 12.845], [6.799, 4.814, 12.312], [0.037, 6.856, 10.009], [0.823, 3.657, 5.744], [1.423, 6.699, 10.895], [5.903, 0.82, 10.114], [2.844, 9.652, 16.544], [1.68, 7.534, 16.601], [3.186, 2.868, 10.989], [3.788, 9.513, 8.286], [1.086, 4.467, 8.194], [6.609, 2.054, 5.634], [2.963, 7.455, 6.316], [5.574, 4.015, 16.819], [4.731, 3.863, 6.008], [4.104, 4.072, 10.477], [4.175, 5.572, 9.835], [4.02, 1.155, 5.48], [4.294, 0.057, 16.43], [4.637, 0.047, 14.828], [7.882, 6.988, 10.979], [8.201, 5.135, 7.315], [9.337, 1.757, 5.885], [6.716, 5.608, 6.746], [1.472, 8.944, 14.358], [8.079, 3.522, 7.343], [2.84, 0.066, 7.518], [6.01, 0.874, 8.508], [5.378, 6.318, 10.626], [5.057, 2.26, 6.166], [9.622, 5.495, 6.545], [2.475, 8.406, 15.465], [8.899, 3.795, 15.78], [3.342, 8.028, 7.793], [1.396, 0.926, 5.438], [5.08, 5.308, 6.733], [4.629, 0.119, 10.91], [9.512, 3.377, 11.322], [7.493, 1.018, 7.829], [3.797, 1.434, 11.398], [5.903, 2.391, 13.228], [1.676, 6.366, 6.332], [2.811, 6.478, 10.04], [6.58, 6.329, 11.743], [9.966, 2.844, 9.86], [4.261, 6.503, 5.935], [3.667, 9.748, 9.902], [9.362, 5.377, 15.913], [0.707, 5.04, 6.682], [0.414, 8.582, 13.141], [0.707, 1.94, 7.71], [2.724, 3.285, 12.512], [5.08, 1.998, 7.779], [8.388, 3.365, 17.258], [9.058, 4.697, 23.023], [7.202, 8.124, 19.099], [9.37, 0.402, 15.728], [3.806, 2.11, 24.128], [7.306, 2.111, 24.13], [8.662, 8.598, 16.966], [5.556, 6.059, 24.503], [3.804, 0.727, 20.461], [2.342, 2.006, 20.058], [3.688, 4.606, 19.092], [9.064, 7.593, 20.635], [0.49, 0.816, 20.341], [0.302, 8.833, 22.747], [9.059, 3.255, 24.552], [3.806, 8.833, 22.744], [3.552, 9.906, 19.026], [0.622, 10.261, 18.602], [3.81, 6.111, 22.545], [3.843, 7.906, 14.77], [2.015, 10.169, 21.006], [7.301, 8.832, 22.745], [9.051, 9.945, 23.03], [7.304, 6.113, 22.545], [9.052, 0.811, 24.503], [7.864, 0.165, 18.381], [0.255, 6.44, 20.428], [5.554, 9.949, 23.033], [7.311, 3.582, 22.737], [2.055, 3.252, 24.546], [9.001, 3.974, 19.064], [1.767, 3.442, 17.298], [5.283, 8.732, 19.054], [9.125, 5.027, 20.899], [0.307, 6.113, 22.543], [5.559, 4.699, 23.022], [5.555, 0.814, 24.509], [0.303, 7.356, 24.133], [9.097, 10.396, 20.678], [3.805, 7.357, 24.133], [3.386, 5.68, 16.463], [9.05, 8.501, 24.557], [3.89, 7.396, 18.562], [9.074, 8.901, 18.939], [2.093, 7.436, 20.306], [7.214, 0.9, 20.245], [0.305, 2.11, 24.127], [2.054, 6.057, 24.499], [3.809, 3.581, 22.735], [2.055, 0.81, 24.5], [0.302, 0.862, 22.544], [1.513, 4.849, 14.273], [7.263, 6.507, 20.484], [7.301, 7.357, 24.134], [7.413, 5.311, 18.915], [2.046, 8.491, 18.494], [2.054, 9.944, 23.028], [5.394, 8.831, 13.897], [3.78, 6.172, 20.383], [5.589, 4.936, 20.906], [5.388, 7.409, 20.644], [1.93, 4.972, 20.933], [7.134, 9.307, 14.949], [3.812, 0.862, 22.546], [2.054, 8.5, 24.556], [1.849, 3.757, 19.247], [10.477, 2.568, 19.494], [7.302, 0.863, 22.546], [0.307, 3.582, 22.733], [5.552, 8.504, 24.562], [2.058, 4.696, 23.022], [9.055, 6.059, 24.501], [5.557, 3.257, 24.548], [10.212, 2.892, 15.481], [1.81, 1.449, 14.565], [1.333, 5.27, 11.634], [4.534, 4.43, 14.3], [7.862, 3.708, 14.502], [5.759, 3.766, 18.988], [0.293, 5.119, 18.795], [7.704, 2.739, 19.977], [10.32, 1.322, 13.783], [0.183, 7.712, 18.749], [8.319, 7.245, 15.24], [4.004, 2.172, 14.244], [6.822, 1.281, 16.094], [3.728, 1.54, 16.68], [5.63, 10.056, 20.808], [6.316, 7.298, 13.0], [5.483, 9.76, 17.217], [1.117, 5.295, 16.285], [1.397, 1.459, 16.63], [4.933, 5.278, 15.781], [6.19, 6.577, 15.658], [7.784, 10.407, 16.362], [5.353, 1.745, 19.669]]}, "structure_after_r2SCAN": {"cell_angstrom": [10.5, 10.5, 30.0], "elements": "O O Si O O O O O O Si Si O Si Si Si O O O Si O O O Si O O O Si Si O O Si O O O Si O Si O O Si O O O O O Si O Si O Si Si O O Si Si Si O O O O O Si O O O O Si Si O O O O Hf O O Hf Hf O O Hf O O O Hf O O O O O O O O O Hf O O O Hf Hf O O Hf O Hf O O Hf O Hf O Hf O O O Hf O Hf Hf O O O O O Hf Hf O Hf Hf Hf Hf O O O O O O Hf O O O O Hf O O O O O O O Y O O Y O Y Y O O O O O Y Y Mo O Mo O", "tags": "01111011100000101111101111100001011011100010001001100011011011101101010121122121111122211211222211222111122221212111122222112112111111221122222211111111111111111111111", "positions_angstrom": [[4.499, 5.243, 8.262], [2.002, 2.644, 9.907], [7.033, 3.443, 12.927], [1.362, 7.92, 11.923], [5.023, 9.728, 12.138], [5.368, 9.921, 8.092], [8.239, 2.696, 11.998], [10.271, 10.074, 12.439], [9.234, 5.001, 11.154], [0.792, 3.009, 8.913], [7.914, 2.068, 6.639], [8.447, 5.785, 8.772], [2.76, 0.124, 5.898], [0.438, 2.083, 6.128], [9.051, 6.265, 10.174], [2.792, 8.955, 5.485], [0.159, 3.222, 12.394], [9.65, 7.662, 13.514], [1.388, 4.298, 12.763], [6.744, 4.857, 12.16], [0.023, 6.919, 9.952], [0.823, 3.657, 5.744], [1.408, 6.738, 10.831], [5.885, 0.842, 10.111], [2.713, 9.707, 16.39], [1.533, 7.589, 16.458], [3.174, 2.891, 10.976], [3.788, 9.513, 8.286], [1.086, 4.467, 8.194], [6.609, 2.054, 5.634], [2.963, 7.455, 6.316], [5.569, 4.243, 16.654], [4.731, 3.863, 6.008], [4.074, 4.114, 10.477], [4.148, 5.605, 9.812], [4.02, 1.155, 5.48], [4.176, 0.087, 16.284], [4.519, 0.059, 14.686], [7.859, 7.063, 10.901], [8.201, 5.135, 7.315], [9.337, 1.757, 5.885], [6.716, 5.608, 6.746], [1.214, 9.064, 14.281], [8.079, 3.522, 7.343], [2.84, 0.066, 7.518], [6.01, 0.874, 8.508], [5.343, 6.4, 10.558], [5.057, 2.26, 6.166], [9.622, 5.495, 6.545], [2.278, 8.485, 15.312], [8.82, 3.867, 15.599], [3.342, 8.028, 7.793], [1.396, 0.926, 5.438], [5.08, 5.308, 6.733], [4.611, 0.138, 10.898], [9.47, 3.448, 11.268], [7.493, 1.018, 7.829], [3.781, 1.455, 11.403], [5.825, 2.447, 13.093], [1.676, 6.366, 6.332], [2.796, 6.527, 9.985], [6.56, 6.391, 11.646], [9.942, 2.903, 9.82], [4.261, 6.503, 5.935], [3.642, 9.777, 9.891], [9.24, 5.462, 15.729], [0.707, 5.04, 6.682], [0.288, 8.654, 12.966], [0.707, 1.94, 7.71], [2.672, 3.318, 12.48], [5.08, 1.998, 7.779], [8.345, 3.41, 17.08], [8.933, 4.753, 22.843], [7.066, 8.116, 18.883], [9.265, 0.5, 15.575], [3.681, 2.167, 23.948], [7.181, 2.168, 23.95], [8.552, 8.67, 16.777], [5.43, 6.116, 24.323], [3.687, 0.773, 20.283], [2.227, 2.045, 19.87], [3.564, 4.646, 18.931], [8.916, 7.643, 20.465], [0.371, 0.865, 20.156], [0.177, 8.89, 22.567], [8.934, 3.311, 24.372], [3.681, 8.889, 22.564], [3.447, 9.962, 18.847], [0.54, 10.366, 18.395], [3.685, 6.168, 22.364], [3.594, 7.95, 14.558], [1.89, 10.21, 20.818], [7.175, 8.888, 22.565], [8.926, 10.002, 22.85], [7.179, 6.169, 22.364], [8.926, 0.868, 24.322], [7.729, 0.207, 18.22], [0.122, 6.504, 20.255], [5.429, 10.006, 22.853], [7.185, 3.639, 22.556], [1.93, 3.309, 24.366], [8.885, 4.021, 18.898], [1.653, 3.483, 17.156], [5.161, 8.766, 18.889], [9.001, 5.082, 20.722], [0.181, 6.17, 22.363], [5.434, 4.756, 22.841], [5.43, 0.871, 24.329], [0.178, 7.412, 23.953], [8.978, 10.44, 20.495], [3.679, 7.414, 23.953], [3.251, 5.713, 16.33], [8.925, 8.557, 24.377], [3.76, 7.448, 18.396], [8.908, 8.939, 18.765], [1.968, 7.486, 20.137], [7.09, 0.956, 20.085], [0.179, 2.166, 23.946], [1.929, 6.114, 24.319], [3.683, 3.638, 22.554], [1.929, 0.867, 24.32], [0.177, 0.919, 22.363], [1.434, 4.973, 14.158], [7.132, 6.537, 20.304], [7.176, 7.413, 23.954], [7.295, 5.343, 18.739], [1.918, 8.568, 18.344], [1.929, 10.001, 22.848], [5.283, 8.795, 13.85], [3.652, 6.221, 20.202], [5.469, 4.981, 20.724], [5.262, 7.455, 20.478], [1.802, 5.032, 20.76], [7.046, 9.403, 14.784], [3.687, 0.919, 22.365], [1.929, 8.556, 24.375], [1.722, 3.803, 19.095], [10.363, 2.638, 19.371], [7.176, 0.919, 22.366], [0.181, 3.639, 22.552], [5.426, 8.56, 24.382], [1.933, 4.753, 22.841], [8.93, 6.116, 24.321], [5.432, 3.313, 24.368], [10.142, 2.99, 15.281], [1.748, 1.493, 14.442], [1.325, 5.283, 11.516], [4.47, 4.533, 14.162], [7.742, 3.786, 14.37], [5.629, 3.813, 18.809], [0.172, 5.187, 18.615], [7.584, 2.782, 19.794], [10.279, 1.319, 13.636], [0.052, 7.805, 18.607], [8.187, 7.315, 15.022], [3.958, 2.216, 14.157], [6.686, 1.344, 15.952], [3.652, 1.585, 16.539], [5.508, 10.097, 20.63], [6.32, 7.327, 12.93], [5.365, 9.775, 17.045], [0.978, 5.343, 16.173], [1.276, 1.505, 16.497], [4.806, 5.438, 15.62], [5.946, 6.87, 15.473], [7.678, 10.485, 16.195], [5.236, 1.799, 19.513]]}, "run_times": ["melt and quench of 2 cells with the learned potential PET-MAD, 64 runs (167 atoms): 3,238 to 5,527 s each on 4 vCPUs (AMD EPYC, Intel Xeon).", "r²SCAN relaxation, 128 runs (167 atoms): 131 to 953 s each on 16 vCPUs (AMD EPYC, Intel Xeon).", "HSE06 single point, 4 runs (167 atoms): 482 to 805 s each on 16 vCPUs (AMD EPYC, Intel Xeon)."]}